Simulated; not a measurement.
{"formula": "C3H7N2O4PS", "space_group": "P2_1/c", "property": "band gap", "method": {"name": "HSE06, without phonons or spin–orbit coupling, but for the values that name the coupling", "program": "dft", "known_error": "In our tests on crystals of molecules or rare-gas atoms, HSE06's gap was 2 to 4.6 eV narrower than our G₀W₀'s and 3.8 narrower than one measured band gap, though 0.3 above one edge of absorption."}, "notes": ["HSE06's band edges were sought on its k-mesh, at points where the ground state's bands lie at or near their edges, and where its own levels pointed to a narrower gap. So a place that symmetry doesn't fix is usually taken from those bands, and is only rough.", "Coordinates of k are in the reciprocal axes of the conventional cell."], "structure": {"cell": {"a": 9.572, "b": 9.753, "c": 8.143, "beta": 92.87}, "sites": [["C", "4e", 0.1389, 0.2651, 0.0007], ["C", "4e", 0.1816, 0.1068, 0.4686], ["C", "4e", 0.3308, 0.2138, 0.8561], ["H", "4e", 0.0504, 0.2351, 0.0696], ["H", "4e", 0.138, 0.0107, 0.5062], ["H", "4e", 0.1486, 0.67, 0.6589], ["H", "4e", 0.206, 0.0606, 0.9533], ["H", "4e", 0.3424, 0.6673, 0.0538], ["H", "4e", 0.3986, 0.0335, 0.7689], ["H", "4e", 0.4969, 0.1765, 0.7161], ["P", "4e", 0.2478, 0.7981, 0.8531], ["O", "4e", 0.1259, 0.7107, 0.7683], ["O", "4e", 0.1859, 0.6134, 0.483], ["O", "4e", 0.3562, 0.6927, 0.9333], ["O", "4e", 0.326, 0.6248, 0.2249], ["N", "4e", 0.2225, 0.1652, 0.9367], ["N", "4e", 0.4243, 0.1351, 0.7881], ["S", "4e", 0.3314, 0.1091, 0.3564]], "relaxed_in": "r²SCAN+rVV10", "starting_structure": "a measured one from the Crystallography Open Database"}, "values": {"band_gap_eV": 4.76, "gap_type": "direct", "valence_top_at": "near k = (0.29, 0, −0.18)", "conduction_bottom_at": "near k = (0.29, 0, −0.18)", "least_direct_gap_eV": 4.76, "band_gap_with_spin_orbit_eV": 4.76}, "ground_state": {"method": "r²SCAN+rVV10", "program": "dft", "energy_above_hull_meV_per_atom": 124, "band_gap_eV": 3.9, "magnetic_order": "none"}, "notes_on_the_results": {"notes": ["Spin–orbit coupling doesn't change the gap in r²SCAN on this structure, and so is taken not to change HSE06's."]}, "run_times": {"this_property": ["HSE06 single point with band energies (72 atoms, 8 k-points, bands at 7 k-points): 73 s on 32 vCPUs (Intel Xeon).", "r²SCAN single point, 2 runs (72 atoms): 12 s (16 k-points) and 19 s (54 k-points) on 16 vCPUs (Intel Xeon).", "r²SCAN single point with band energies, 2 runs (72 atoms, 16 k-points): 26 s (bands at 61 k-points) and 29 s (bands at 27 k-points) on 16 vCPUs.", "r²SCAN+SOC single point with band energies (72 atoms, 16 k-points, with a search for the band edges over many further k-points): 27 s on 16 vCPUs (AMD EPYC).", "Together these used 69 vCPU-minutes.", "Of these, the runs added for a study of the band edges with spin–orbit coupling (methods run: r²SCAN, r²SCAN+SOC) used 30 vCPU-minutes.", "A calculation may also rest on runs that weren't added for it."]}}